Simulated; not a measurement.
{"formula": "Gd2YMg3Rh2Cu", "space_group": "Amm2", "property": "magnetic ground state among collinear orders", "method": {"name": "r²SCAN", "program": "dft", "known_error": "On compounds whose moments are Gd's in our tests, it told rightly whether a magnet has a net moment or is an antiferromagnet in 74 of 88, and gave a net moment to 14 of the 68 antiferromagnets. Its competing phases and elements may have used any of our builds. Put on one zero, their energies agreed within 0.13 meV per atom in nine of ten, but about one magnetic run in fifty ended in another state."}, "notes": ["The moments are spins alone, and a site's is that within a sphere whose radius is about 0.4 of its atom's shortest bond.", "The polarisation is averaged over about 0.1 eV.", "r²SCAN can choose the wrong magnetic order in a metal."], "caution": "Some of these results are doubtful; see the notes after them.", "values": {"magnetic_order": "ferromagnetic", "kind_of_order_is_decided_in_this_method": true, "net_moment_μB_per_formula_unit": 15.07, "magnetisation_T": 0.93, "site_moments_μB": {"Gd": 7.14, "Y": 0.04, "Rh": -0.07}, "spin_polarisation_at_fermi_level_percent": 3, "list_of_orders": [{"order": "parallel spins", "energy_meV_per_magnetic_atom": 0}, {"order": "spins opposed in all of the Gd–Gd pairs at 3.84 Å, all at 3.97 Å and none at 5.37 Å", "energy_meV_per_magnetic_atom": 0.4}, {"order": "spins opposed in all of the Gd–Gd pairs at 3.84 Å, all at 3.97 Å and all at 5.37 Å", "energy_meV_per_magnetic_atom": 2.1}, {"order": "spins opposed in none of the Gd–Gd pairs at 3.84 Å, all at 3.97 Å and all at 5.37 Å", "energy_meV_per_magnetic_atom": 3.4}]}, "structure": {"cell": {"a": 3.97, "b": 12.848, "c": 7.376}, "sites": [["Gd", "4d", 0, 0.2088, 0], ["Y", "2a", 0, 0, 0.3729], ["Mg", "2b", 0.5, 0, 0.0349], ["Mg", "4e", 0.5, 0.1208, 0.6677], ["Rh", "4e", 0.5, 0.1673, 0.2899], ["Cu", "2a", 0, 0, 0.7896]], "relaxed_in": "r²SCAN", "starting_structure": "a calculated one from the Open Quantum Materials Database"}, "ground_state": {"method": "r²SCAN", "program": "dft", "energy_above_hull_meV_per_atom": 5}, "notes_on_the_results": {"notes": ["By their coarse meshes of k-points, the list's energies can be several meV off.", "This is the lowest state found from eight collinear starts. The list's distances and energies, per Gd, are from rougher runs with fewer k-points, on the structure relaxed from parallel spins. With the full k-points, and relaxed only where that promised a gain, the best other state lies 5.2 meV per Gd higher. The list leaves out further states, from +3.9 up."]}}